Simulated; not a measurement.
{"formula": "CsPaH2Br8", "space_group": "P-1", "property": "band gap", "method": {"name": "HSE06, without phonons or spin–orbit coupling, but for the values that name the coupling", "program": "dft", "known_error": "In our three tests on gaps that end in an empty f level, HSE06 without spin–orbit coupling lay 0 to 1.1 eV above the measured optical gap."}, "notes": ["HSE06's band edges were sought on its k-mesh, at points where the ground state's bands lie at or near their edges, and where its own levels pointed to a narrower gap. So a place that symmetry doesn't fix is usually taken from those bands, and is only rough.", "The change that spin–orbit coupling makes to the gap is from HSE06 made self-consistent with it.", "Coordinates of k are in the reciprocal axes of the conventional cell.", "The remaining notes are on the crystal's structure and ground state.", "Few compounds of Pa have been made, so a missing competing phase is likelier than usual."], "caution": "The crystal's structure or ground state is in some doubt; see the notes after the results.", "values": {"band_gap_eV": 3.44, "gap_type": "indirect, but nearly direct", "valence_top_at": "near k = (0.1, −0.44, 0.59)", "conduction_bottom_at": "zone-boundary point k = (0.5, 0.5, 0.5)", "least_direct_gap_eV": 3.46, "least_direct_gap_at": "near k = (0.1, −0.44, 0.59)", "band_gap_with_spin_orbit_eV": 3.24, "gap_type_with_spin_orbit": "direct, or nearly so", "least_direct_gap_with_spin_orbit_eV": 3.24}, "structure": {"cell": {"a": 6.835, "b": 6.716, "c": 9.487, "alpha": 91.53, "beta": 61.3, "gamma": 81.43}, "sites": [["Cs", "1a", 0, 0, 0], ["Pa", "1b", 0, 0, 0.5], ["H", "2i", 0.444, 0.3956, 0.7264], ["Br", "2i", -0.0004, 0.3223, 0.6757], ["Br", "2i", 0.3215, 0.7766, 0.5525], ["Br", "2i", 0.3264, 0.1108, 0.2255], ["Br", "2i", 0.3223, 0.4511, 0.8987]], "relaxed_in": "r²SCAN+rVV10", "starting_structure": "a calculated one from the Alexandria database"}, "ground_state": {"method": "r²SCAN+rVV10", "program": "dft", "energy_above_hull_meV_per_atom": 8, "band_gap_eV": 2.26, "band_gap_with_spin_orbit_eV": 2.09, "magnetic_order": "none"}, "notes_on_the_results": {"notes": ["The remaining notes are on the crystal's structure and ground state.", "The crystal's relaxation moved far from the starting structure.", "The crystal's strongest bonds, judged by their lengths, formed chains before its relaxation, and now form a three-dimensional network."]}, "run_times": {"this_property": ["HSE06 single point with band energies (12 atoms, 32 k-points, bands at 5 k-points): 2.6 min on 32 vCPUs (Intel Xeon).", "HSE06 single point with band energies (12 atoms, 12 k-points, bands at 4 k-points): 92 s on 16 vCPUs (Intel Xeon).", "HSE06+SOC single point with band energies (12 atoms, 12 k-points, bands at 4 k-points): 10 min on 16 vCPUs (Intel Xeon).", "Together these used 4.6 vCPU-hours."]}}